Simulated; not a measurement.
{"formula": "Ba5SrO6", "space_group": "C2/m", "property": "band gap under pressure", "method": {"name": "r²SCAN, from cells of slightly less and more volume with the shape and atoms relaxed, at 0 K", "program": "dft", "known_error": "In our tests of r²SCAN on nine mostly stiff crystals without moments, the gap's dE/d ln V was on average 1.0 eV from the measured one and its dE/dP 7 meV per GPa, though a soft crystal's error per GPa can be many times that."}, "notes": ["The remaining notes are on the crystal's structure and ground state.", "The gap in r²SCAN is typically 20 to 30% too narrow, by our tests."], "structure": {"cell": {"a": 6.717, "b": 11.636, "c": 6.706, "beta": 109.49}, "sites": [["Ba", "2a", 0, 0, 0], ["Ba", "4g", 0, 0.3355, 0], ["Ba", "4h", 0, 0.1672, 0.5], ["Sr", "2d", 0, 0.5, 0.5], ["O", "4i", 0.2611, 0, 0.7452], ["O", "8j", 0.2415, 0.3398, 0.7439]], "relaxed_in": "r²SCAN", "starting_structure": "a calculated one from the Alexandria database"}, "values": {"gap_slope_with_pressure_meV_per_GPa": -38.1, "gap_slope_with_log_volume_eV": 2.96, "least_direct_gap_slope_with_log_volume_eV": 2.96, "hydrostatic_bulk_modulus_GPa": 77.6}, "ground_state": {"method": "r²SCAN", "program": "dft", "energy_above_hull_meV_per_atom": 13, "band_gap_eV": 2.52, "magnetic_order": "none"}, "notes_on_the_results": {"notes": ["With 2% less and more volume (steps of 0.02 in ln V), and the shape and atoms relaxed, the pressure changes by +1.62 and −1.48 GPa, which is a bulk modulus of 77.6 GPa. Each 1% of volume changes a by 0.33%, b by 0.34% and c by 0.33%, and the angles too.", "The r²SCAN gap changes by −61 meV when squeezed and by +57 meV when stretched, so dE/d ln V is 2.96 eV and dE/dP is −38.1 meV per GPa.", "The gap stays direct, so the least direct gap has nearly the same slope."]}, "run_times": {"this_property": ["r²SCAN relaxation in a fixed cell, 7 runs (12 atoms, 180 k-points): from 9 s (1 step) to 15 s (3 steps) on 16 vCPUs (AMD EPYC), summing to 82 s.", "r²SCAN single point with band energies, 3 runs (12 atoms, 36 k-points): from 16 s (bands at 44 k-points) to 18 s (bands at 58 k-points) on 4 vCPUs (AMD EPYC), summing to 52 s.", "Together these used 25 vCPU-minutes."]}}